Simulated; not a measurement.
{"formula": "Hf6CrTe2", "space_group": "P-62m", "property": "magnetocrystalline anisotropy and orbital moments", "method": {"name": "r²SCAN with spin–orbit coupling, in the projected form, by second variation, summed by tetrahedra", "program": "dft", "known_error": "On 20 ferromagnetic metals in our tests, given their measured structures and orders, it had the measured easy direction for 16 and the anisotropy constant within a factor of two for 10, but another order can reverse its sign. r²SCAN has no unique form for spins that can tilt. On 60 random magnets with small cells, in the DFT code but with smearing, older PAW data and coarser k-meshes, the spin–orbit part in its multicollinear form, which we trust less, differed from the projected form's by a median of 21%, and had the other sign for 6. In the projected form, second variation came within 10% of self-consistent runs for 56 of the 58 of those that had both."}, "notes": ["With so heavy an element, second variation can be a third off a self-consistent result.", "The anisotropy is for 0 K, and includes the dipolar energy. We haven't tested the orbital moments against measurements.", "An element's sites are numbered as they come in the structure.", "The remaining notes are on the crystal's structure and ground state.", "r²SCAN can give a metal moments that are too large, or that the real one lacks, and can choose the wrong order.", "r²SCAN puts the magnetic metals Cr, Fe and Co too low in energy beside many of their compounds, so this crystal's energy above the hull may be too high."], "values": {"anisotropy_constant_MJ_per_m3": 0.63, "anisotropy_energy_meV_per_magnetic_atom": 0.74, "easy_axis": "c", "hard_axis": "a", "direction_is_clear_of_the_k_point_error": false, "orbital_moments_μB": {"spins along c": {"Hf1": -0.005, "Hf2": -0.026, "Cr": -0.086}, "spins along [120]": {"Hf1": -0.007, "Hf2": -0.014, "Cr": -0.097}}}, "structure": {"cell": {"a": 7.712, "c": 3.642}, "sites": [["Hf", "3f", 0.3993, 0, 0], ["Hf", "3g", 0.7567, 0, 0.5], ["Cr", "1a", 0, 0, 0], ["Te", "2d", "1/3", "2/3", 0.5]], "relaxed_in": "r²SCAN", "starting_structure": "a calculated one from the Alexandria database"}, "ground_state": {"method": "r²SCAN", "program": "dft", "energy_above_hull_meV_per_atom": 65, "magnetic_order": "antiferromagnetic"}, "notes_on_the_results": {"notes": ["In the calculated order, spins are parallel out to 7.28 Å, and opposed in 2/3 of the Cr–Cr pairs at 7.71 Å and in 2/3 at 8.53 Å. The real crystal's pattern can be another.", "Spin–orbit coupling is added to the collinear state by second variation. In r²SCAN the spin moments within atomic spheres are Hf1 ±0.06 and ±0.04; Cr ±2.23 μB.", "The easiest direction comes out as c. Spins along [120] cost 0.74 meV per magnetic atom more, and along a, the hardest, 2.16. The barrier between the first two is K = 0.63 MJ/m³, to within about 0.37 from the k-points and how they are summed. K is too near its error, so which direction is easier isn't settled. The order has less symmetry than the crystal, and this is for the domain whose spins are reversed by the shortest step along [110] and kept by that along a.", "In meV per magnetic atom, the energy along [120] less that along c is made of +0.88 from spin–orbit coupling in second variation with smearing, −0.16 from removing the smearing and +0.02 from the dipolar fields between the atoms (without a sample's shape). Half the change in each element's spin–orbit energy is Hf +1.45, Cr +0.00, Te +0.05. That splits what two elements cause together equally between them, and would add up to the first part if second order were exact. Here the shares add up to +1.50, which is far from it, so they are at best a rough guide to which element causes the anisotropy.", "Orbital moments are means over a site's atoms, projected on orthogonalised (Löwdin) atomic orbitals, in second variation, and positive where parallel to the atom's spin.", "The dipolar part is summed over the spin density of the run without spin–orbit coupling. It leaves out each atom's field on itself, taking an atom to be all the points that lie nearest to it.", "In its projected form, r²SCAN sees the spin density only along the direction that is being tested, so a tilt of the spins away from that direction has no exchange field.", "The finest k-mesh has 4,050 points. The directions' energies are summed on it by tetrahedra, which have no smearing but converge more slowly with the k-mesh. The density, the spin and orbital moments and the elements' shares have a Gaussian smearing of 0.1 eV. The PAW data and the cutoff, of 528 eV, are the defaults of the DFT code."]}, "run_times": {"this_property": ["r²SCAN single point (18 atoms, 150 k-points, spin-polarised): 77 s on 16 vCPUs (Intel Xeon).", "NumPy and SciPy, dipolar sum over the spin density: 8 s on 16 vCPUs (Intel Xeon).", "r²SCAN single point with force-theorem magnetic anisotropy, continued from the converged state, 2 runs (18 atoms, 150 k-points, spin-polarised): 22 min (1,200-point k-mesh for the non-self-consistent bands) and 48 min (4,050-point k-mesh for the non-self-consistent bands) on 16 vCPUs (Intel Xeon).", "Together these used 19 vCPU-hours."]}}